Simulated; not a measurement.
{"formula": "MgMn5O9F", "space_group": "P1", "property": "orbital make-up of the electronic states", "method": {"name": "r²SCAN+U (U = 1.7 eV on Mn), with Löwdin's projections of the states", "program": "our DFT code", "known_error": "In our tests on eleven compounds of Cr to Ni, VASP's U, which acts on other orbitals than our DFT code's, gave the d states 1 to 9 points more of the valence edge, in one made the lowest empty state another band's, and moved the d states' centre up by up to 0.4 eV and the anion's p down by up to 0.6 in the five where those were compared, while another choice of orbitals often changes a share by 10 to 60% of itself."}, "notes": ["Our DFT code projects the states on free atoms' orbitals, made orthogonal by Löwdin's method, and our own script averages over energy, so counts and shares are approximate.", "A shell's centre is the mean energy of the middle 80% of its filled states, over all its element's atoms, and its marks are the means around their 10% and 90% points. Its count includes its share of the bonds, so a formally empty shell has one too.", "What a shell has below the lowest energy that is counted, as in the 2s bands of N, O and F, is left out, so its count can be short.", "Energies are from the valence-band top, and states are counted down to −12 eV. A shell may have gaps between its marks, so its centre is a mean and needn't be a level. Weight in a distant band can pull a mark far out, and the centre too.", "The U lowers the filled states of the shell that it acts on and raises the empty ones, so these figures depend on its size.", "The shares of the highest filled and the lowest empty state are means over any states that are degenerate with them. Those within 0.3 eV can differ, since a flatter band nearby can outweigh that state.", "The rest of the states lies in shells that aren't named, such as most elements' outer s, or in no orbital, as between the atoms. Most metals' empty p shells aren't projected on, so their neighbours' counts and shares take in part of that weight.", "The remaining notes are on the crystal's structure and ground state.", "In our tests on oxides, the gap in r²SCAN with a U missed measured ones by 0.5 eV on average, and was about as often too wide as too narrow.", "r²SCAN+U can choose the wrong magnetic order, or give one to a crystal that really has none."], "caution": "The crystal's structure or ground state is in some doubt; see the notes after the results.", "values": {"filled_shells": {"Mn 3d": {"electrons_per_atom": 4.9, "centre_eV": -3.78, "lower_mark_eV": -6.0, "upper_mark_eV": -1.1}, "O 2p": {"electrons_per_atom": 5.0, "centre_eV": -3.3, "lower_mark_eV": -5.6, "upper_mark_eV": -1.2}, "F 2p": {"electrons_per_atom": 5.7, "centre_eV": -4.46, "lower_mark_eV": -5.7, "upper_mark_eV": -2.3}}, "shares_within_0.3_eV_of_the_valence_band_top_percent": {"O 2p": 49, "Mn 3d": 42, "F 2p": 5, "the rest": 4}, "shares_within_0.3_eV_of_the_conduction_band_bottom_percent": {"Mn 3d": 55, "O 2p": 38, "the rest": 7}, "shares_of_the_highest_filled_state_percent": {"O 2p": 53, "Mn 3d": 39, "F 2p": 4, "the rest": 3}, "shares_of_the_lowest_empty_state_percent": {"Mn 3d": 58, "O 2p": 33, "the rest": 9}, "other_spins_edge_below_the_valence_band_top_eV": 0.0, "other_spins_edge_above_the_conduction_band_bottom_eV": 0.48, "top_and_bottom_have_opposite_spins": false}, "structure": {"cell": {"a": 5.01, "b": 5.201, "c": 7.954, "alpha": 70.98, "beta": 72.58, "gamma": 78.13}, "sites": [["Mg", "1a", 0, 0, 0], ["Mn", "1a", 0.1023, 0.4732, 0.2875], ["Mn", "1a", 0.2964, 0.4986, 0.8895], ["Mn", "1a", 0.4772, 0.4773, 0.4896], ["Mn", "1a", 0.6982, 0.5196, 0.0855], ["Mn", "1a", 0.8804, 0.5049, 0.6965], ["O", "1a", 0.049, 0.292, 0.1165], ["O", "1a", 0.1191, 0.6512, 0.4601], ["O", "1a", 0.203, 0.2822, 0.772], ["O", "1a", 0.3573, 0.7149, 0.0274], ["O", "1a", 0.4708, 0.3119, 0.3075], ["O", "1a", 0.5185, 0.665, 0.6554], ["O", "1a", 0.6574, 0.3063, 0.9358], ["O", "1a", 0.7755, 0.7098, 0.2245], ["O", "1a", 0.9513, 0.7248, 0.8732], ["F", "1a", 0.8142, 0.2429, 0.5335]], "relaxed_in": "r²SCAN+U (U = 1.7 eV on Mn)", "starting_structure": "a calculated one from the Materials Project"}, "ground_state": {"method": "r²SCAN+U", "program": "our DFT code", "energy_above_hull_meV_per_atom": 92, "magnetic_order": "ferrimagnetic", "kind_of_order_is_decided_in_this_method": false}, "notes_on_the_results": {"notes": ["The remaining notes are on the crystal's structure and ground state.", "Learned potentials relaxed some other structures of this formula and put them higher, and DFT didn't calculate them, so one may still be lower.", "The magnetic order is undecided, since the lowest states are too close to rank with confidence.", "The gap depends on the order: in r²SCAN+U and on the same k-points, another state, with opposed spins and no net moment, has a gap that is 0.09 eV wider.", "The electrons with a U may settle in several states, and this is the lowest that a search found in this cell."]}, "run_times": {"this_property": ["Our DFT code, r²SCAN+U single point with density of states (16 atoms, 120 k-points, 1,152-point k-mesh for the density of states, spin-polarised): 4.5 min on 16 vCPUs (AMD EPYC)."]}}